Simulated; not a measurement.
{"formula": "BaMgAg", "space_group": "P-62m", "property": "Bader charges", "method": {"name": "r²SCAN, with Bader's analysis of the density", "program": "our DFT code", "known_error": "In our tests on over 100 crystals, our DFT code's and VASP's mean charges of an element differed by 0.01 e in the median, and by about 0.3 e at most, in perchlorates, where our DFT code's match a calculation with all the electrons."}, "notes": ["Sites are numbered by element in the order of the structure's list, and are given only where an element's atoms differ by 0.05 e or more.", "A Bader charge is not an oxidation state: in a salt it's usually smaller, and in an alloy it also counts how the atoms share the space.", "Our own script averages the atoms' charges, and gives any maximum of the density on a bond between two like atoms of a non-metal or metalloid to those atoms.", "Electrons between the atoms, as in an electride, count as an atom's unless the density has a maximum there."], "values": {"mean_charges_e": {"Ba": 1.1, "Mg": 0.74, "Ag": -1.83}, "charges_of_unlike_sites_e": {"Ag1": -2.57, "Ag2": -1.47}, "mean_basin_volumes_Å3": {"Ba": 30.9, "Mg": 18.8, "Ag": 43.9}}, "structure": {"cell": {"a": 8.41, "c": 4.584}, "sites": [["Ba", "3f", 0.4184, 0, 0], ["Mg", "3g", 0.7792, 0, 0.5], ["Ag", "1a", 0, 0, 0], ["Ag", "2d", "1/3", "2/3", 0.5]], "relaxed_in": "r²SCAN", "starting_structure": "a calculated one from the Alexandria database"}, "ground_state": {"method": "r²SCAN", "program": "our DFT code", "energy_above_hull_meV_per_atom": 23, "magnetic_order": "none"}, "notes_on_the_results": {"notes": ["The remaining notes are on the crystal's structure and ground state.", "Another structure of this formula, one from OQMD in space group Pnma, lies 6 meV per atom below the crystal."]}, "run_times": {"this_property": ["Our DFT code, r²SCAN single point with Bader charges (9 atoms, 396 k-points): 35 s on 4 vCPUs (AMD EPYC)."]}}